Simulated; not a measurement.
{"formula": "La6As3P2Se", "space_group": "C2/m", "property": "electric field gradients and quadrupole couplings", "method": {"name": "r²SCAN+rVV10", "program": "dft", "known_error": "In our tests on 74 crystals, 83 quadrupole couplings of various elements lay typically 10% from the measured ones, and within 25% four times in five, though small ones can be far off."}, "notes": ["The gradients are for atoms at rest. Vzz is the tensor's principal value of largest size. A coupling is the size of eQVzz/h, for the isotope's tabulated quadrupole moment Q (Stone, IAEA, INDC(NDS)-0833, 2021). A site's number counts its element's sites in the structure's order."], "caution": "Some of these results are doubtful; see the notes after them.", "values": {"sites": {"La1": {"Vzz_1e21_V_per_m2": null}, "La2": {"Vzz_1e21_V_per_m2": 4.3, "asymmetry": 0.02, "isotope": "139La", "quadrupole_coupling_size_MHz": 21.4, "highest_NQR_line_MHz": 4.59}, "La3": {"Vzz_1e21_V_per_m2": -4.87, "asymmetry": 0.09, "isotope": "139La", "quadrupole_coupling_size_MHz": 24.3, "highest_NQR_line_MHz": 5.19}, "As1": {"Vzz_1e21_V_per_m2": 1.24, "asymmetry": 0.8, "Vzz_axis": "towards a neighbouring La", "isotope": "75As", "quadrupole_coupling_size_MHz": 9.35, "highest_NQR_line_MHz": 5.15}, "As2": {"Vzz_1e21_V_per_m2": -0.82, "asymmetry": 0.45, "Vzz_axis": "at 23° to its shortest bond (to La)", "isotope": "75As", "quadrupole_coupling_size_MHz": 6.19, "highest_NQR_line_MHz": 3.2}, "P": {"Vzz_1e21_V_per_m2": -0.25, "asymmetry": 0.72}, "Se": {"Vzz_1e21_V_per_m2": 0.95, "asymmetry": 0.97}}}, "structure": {"cell": {"a": 18.828, "b": 4.325, "c": 8.653, "beta": 103.17}, "sites": [["La", "4i", 0.1684, 0, 0.0804], ["La", "4i", 0.1692, 0, 0.589], ["La", "4i", 0.4983, 0, 0.2428], ["As", "2a", 0, 0, 0], ["As", "4i", 0.335, 0, 0.6662], ["P", "4i", 0.334, 0, 0.1681], ["Se", "2c", 0, 0, 0.5]], "relaxed_in": "r²SCAN+rVV10", "starting_structure": "a calculated one from the Alexandria database"}, "ground_state": {"method": "r²SCAN+rVV10", "program": "dft", "energy_above_hull_meV_per_atom": 7, "magnetic_order": "none"}, "notes_on_the_results": {"notes": ["In 10²¹ V/m², Vzz comes out as +0.27 (asymmetry 0.32) at La1. That isn't given as a value, since it changes much with the k-points.", "At As1, a coarser mesh of k-points changes the gradient by 10%.", "At As2, a coarser mesh of k-points changes the gradient by 14%.", "By Löwdin's projections, As1's p orbital along the axis of Vzz holds 1.32 electrons, and the two across it 1.32 each on average; As2's p orbital along the axis of Vzz holds 1.33 electrons, and the two across it 1.32 each on average. These counts move charge from anions to cations, so they compare only between sites with like neighbours, and to about 0.03 electron. In our tests an imbalance of under 0.2 electron followed the gradient poorly.", "At La2, La3, P and Se, a coarser mesh of k-points may change the gradient by up to a quarter, or by 0.04 × 10²¹ V/m² where it is small.", "Where the asymmetry is near 1, Vzz's sign and axis say little."]}, "run_times": {"this_property": ["r²SCAN+rVV10 single point with electric field gradients, 2 runs (12 atoms): 22 s (288 k-points) and 32 s (648 k-points) on 16 vCPUs (AMD EPYC).", "r²SCAN+rVV10 single point (12 atoms, 288 k-points): 28 s on 16 vCPUs (AMD EPYC).", "Together these used 22 vCPU-minutes."]}}